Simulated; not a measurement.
{"material": "amorphous Zr₆₅Hf₁₄Mg₁₃Ta₈ oxide", "family": "amorphous high-κ oxides", "design": {"base": "Zr", "second": "Hf", "second_percent": 14, "third": "Ta", "third_percent": 8, "fourth": "Mg", "fourth_percent": 13, "nitrogen": 0}, "nominal_atomic_percent": {"Hf": 4.81, "Mg": 4.47, "O": 65.64, "Ta": 2.75, "Zr": 22.34}, "method": "The learned potential PET-MAD-S 1.6 cooled 6 melts of about 100 atoms (starting temperature 3700 to 4000 K) at 85 to 250 K/ps, with its pressure corrected to DFT's, to 45% of their starting temperature, and then to 300 K in a few ps. r²SCAN+rVV10 then relaxed each glass's atoms and volume at 0 K. Springs kept the hot anions from pairing. So fast a quench leaves more disorder than a real glass has, and the composition may really crystallise or unmix. VASP then calculated the cells in r²SCAN+rVV10 at one k-point, without spin. A cell counts as relaxed if no force is over 0.15 eV/Å. A learned potential proposes how the ions follow a strain or a field, and directions in which it slides are pinned. That can leave one cell's modulus a fifth too high. The moduli are Voigt's averages, an upper bound. Neighbours are counted within 1.32 times the cation's usual distance to its three nearest anions, and their means are over the cations. The mean bond length averages each kind of bond's median. The formation energy is from the elements' crystals and molecules, whose runs had their own cutoff and k-meshes, with no correction. The electrons' responses are plain r²SCAN's. The spectrum is of independent electrons on a finer mesh, with the empty bands raised by HSE06's shift. Tauc's line is fitted where α is 30,000 to 200,000 per cm, and no gap is given where it ends well below the cells' lowest transitions. The index is at 633 nm, from ε∞ in a finite field, with that spectrum's dispersion.", "check_against_measurements": {"summary": "Against measurements on dense films and bulk glasses of oxides and oxynitrides, this method's mean error, and its root-mean-square error in a change, were: density 1% low and 5% (45 cases); Young's modulus 18% low and 21% (29 cases); index 1% high and 3% (34 cases); dielectric constant κ 3% low and 37% (76 cases); Tauc gap 13% low and 23% (31 cases, and 1 with no value). Over amorphous materials of all sorts, they were 1% high and 2% for 50 bond lengths, and 1% high and 13% for 53 coordination numbers. No formation energy or thermal conductivity was compared.", "properties": {"density": {"bar": "met", "least_change_taken_as_resolved": "12%"}, "Young's modulus": {"bar": "missed, with an error in a change of 21% (23% among films), against a bar of 11% and 64% for predicting no change", "least_change_taken_as_resolved": "26%"}, "refractive index": {"bar": "missed, with an error in a change of 4.1% among films, against a bar of 3.5% and 19% for predicting no change", "least_change_taken_as_resolved": "7%"}, "dielectric constant κ": {"bar": "missed, with an error in a change of 37% (45% among films), against a bar of 15% and 90% for predicting no change", "least_change_taken_as_resolved": "57%"}, "Tauc gap": {"bar": "missed, with an error in a change of 23%, against a bar of 9% and 39% for predicting no change", "least_change_taken_as_resolved": "26%"}, "mean bond length": {"bar": "missed, with an error in a change of 2.7% among films, against a bar of 2% and 22% for predicting no change", "least_change_taken_as_resolved": "4%"}, "mean coordination number": {"bar": "missed, with an error in a change of 13% (15% among films), against a bar of 10% and 69% for predicting no change", "least_change_taken_as_resolved": "17%"}}}, "known_limit": "In the comparison with measurements, five of nine films with much La or Zr had a calculated κ of 1.6 to 1.8 times the measured one, though two of LaLuO₃ had a third too little. So a rise in κ that comes from adding either may not be real.", "density_g_per_cm3": {"mean": 6.081, "standard_error": 0.067, "cells": 6}, "youngs_modulus_gpa": {"mean": 128.516, "standard_error": 6.45, "cells": 5}, "refractive_index": {"mean": 2.124, "standard_error": 0.016, "cells": 4}, "static_dielectric_constant": {"mean": 22.634, "standard_error": 1.415, "cells": 4}, "tauc_gap_ev": {"mean": 5.15, "standard_error": 0.075, "cells": 4}, "mean_coordination": {"mean": 6.223, "standard_error": 0.028, "cells": 6}, "mean_bond_length_angstrom": {"mean": 2.106, "standard_error": 0.004, "cells": 6}, "formation_energy_ev_per_atom": {"mean": -3.54, "standard_error": 0.005, "cells": 6}, "reuss_lower_bound_on_youngs_modulus_gpa": 99.546, "neighbours": {"Hf": {"O": {"number": 6.379, "median_distance_angstrom": 2.105}}, "Mg": {"O": {"number": 5.222, "median_distance_angstrom": 2.052}}, "O": {"Hf": {"number": 0.471, "median_distance_angstrom": 2.105}, "Mg": {"number": 0.359, "median_distance_angstrom": 2.052}, "Ta": {"number": 0.237, "median_distance_angstrom": 1.97}, "Zr": {"number": 2.196, "median_distance_angstrom": 2.13}}, "Ta": {"O": {"number": 5.812, "median_distance_angstrom": 1.97}}, "Zr": {"O": {"number": 6.44, "median_distance_angstrom": 2.13}}}, "spectrum": {"note": "Near and below the gap it includes the defect states that so fast a quench leaves.", "photon_energy_ev": [4.2, 4.7, 5.2, 5.7, 6.2, 6.7, 7.2, 7.7, 8.2], "epsilon_2": [0.0, 0.001, 0.072, 0.604, 2.008, 3.746, 4.952, 5.533, 5.693]}, "notes_on_the_results": {"remarks": ["1 of the 6 melts showed Bragg peaks at first, and ended amorphous only when cooled again, faster.", "Cell 3 gave no elastic constants. They came out unstable, which this method's noise can cause.", "HSE06's highest filled and lowest empty levels at Γ, which may be a defect's, lie 5.38, 5.12, 4.79, 4.93 eV apart in the cells. It puts the six levels on each side of the gap 1.12 eV further apart, on average, than r²SCAN does.", "Tauc's line is fitted to the cells' mean r²SCAN spectrum of independent electrons, raised by that much, where α is 30,000 to 200,000 cm⁻¹. α first reaches 10,000 cm⁻¹ at 5.25 eV and 100,000 cm⁻¹ at 5.85 eV.", "The cells' own indices are 2.081, 2.134, 2.127, 2.156, and those cells' mean density is 6.061 g/cm³."]}, "run_times": ["melt and quench on the learned potential PET-MAD-S 1.6 (with VASP's single points, to correct its pressure), 6 runs (96 to 103 atoms): 5,862 to 8,276 s each on 4 vCPUs (AMD EPYC).", "r²SCAN+rVV10 relaxation in VASP, 6 runs (96 to 103 atoms): 284 to 697 s each on 16 vCPUs (AMD EPYC).", "r²SCAN response to a field in VASP, 4 runs (96 to 101 atoms): 1,386 to 2,337 s each on 16 vCPUs (AMD EPYC).", "r²SCAN+rVV10 force constants in VASP, 4 runs (96 to 101 atoms): 510 to 714 s each on 16 vCPUs (AMD EPYC, Intel Xeon).", "r²SCAN+rVV10 elastic constants in VASP, 5 runs (96 to 103 atoms): 802 to 1,208 s each on 16 vCPUs (AMD EPYC, Intel Xeon).", "HSE06 levels in VASP, 4 runs (96 to 101 atoms): 166 to 405 s each on 16 vCPUs (AMD EPYC, Intel Xeon).", "r²SCAN optical spectrum in VASP, 4 runs (96 to 101 atoms): 752 to 886 s each on 16 vCPUs (AMD EPYC).", "r²SCAN+rVV10 elastic constants in VASP, with no result: 1,988 s on 16 vCPUs (AMD EPYC)."]}